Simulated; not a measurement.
{"formula": "K2Nd2IrO7", "space_group": "R-3c", "property": "magnetic ground state among collinear orders", "method": {"name": "r²SCAN", "program": "our DFT code", "known_error": "On insulators without a U in our tests, it told rightly whether a magnet has a net moment or is an antiferromagnet in 124 of 135, missed measured ordered moments by 0.4 μB on average, and gave an order to 9 of 22 that really have none. Its competing phases and elements may have used one too. Put on one zero, their energies agreed within 0.13 meV per atom in nine of ten, but about one magnetic run in fifty ended in another state."}, "notes": ["The moments are spins alone, and a site's is that within a sphere whose radius is about 0.4 of its atom's shortest bond. That holds only a third to three quarters of a 4d or 5d ion's spin.", "A label such as O2 counts that element's sites, in the structure's order.", "The values with spin–orbit coupling rest on a further run, with no atom moved and the spins started along c. All the others leave it out. That run, and the one without it on the same k-points, are VASP's in r²SCAN, since our DFT code can't add it with our PAW files that hold 4f electrons in the core. VASP's hold them there too.", "Nd is calculated as trivalent, with its 4f electrons held in the core, so their moment and levels are left out. Its PAW file is pslibrary's, regenerated with an added f projector that was set by agreement with VASP.", "With spin–orbit coupling a gap in r²SCAN is usually too narrow, so it needn't be nearer the real one than the gap without.", "The ground state's values with spin–orbit coupling are our DFT code's without it, plus the changes that VASP finds in r²SCAN, since our DFT code can't add it with our PAW files that hold 4f electrons in the core.", "The magnetic orders were compared without spin–orbit coupling, which is strong on Ir, and can change which is lowest."], "caution": "Some of these results are doubtful; see the notes after them.", "values": {"magnetic_order_without_4f_moments": "antiferromagnetic", "kind_of_order_is_decided_in_this_method": true, "net_moment_without_4f_moments_μB_per_formula_unit": 0.0, "site_moments_without_4f_moments_μB": {"Ir": [1.17, -1.17], "O2": [0.17, -0.17]}, "with_spin_orbit": {"sizes_of_spin_moments_without_4f_moments_μB": {"Ir": 1.11, "O": {"from": 0.0, "to": 0.17}}}, "without_it_on_the_same_k_points": {"sizes_of_spin_moments_without_4f_moments_μB": {"Ir": 1.18, "O": {"from": 0.0, "to": 0.17}}}, "list_of_orders": [{"order": "the ground state's order (spins opposed in 2/3 of the Ir–Ir pairs at 5.67 Å and 1/3 at 7.15 Å)", "energy_meV_per_magnetic_atom": -13.7}, {"order": "spins opposed in 2/3 of the Ir–Ir pairs at 5.67 Å and half at 7.15 Å", "energy_meV_per_magnetic_atom": -13.3}, {"order": "spins opposed in 2/3 of the Ir–Ir pairs at 5.67 Å and 2/3 at 7.15 Å", "energy_meV_per_magnetic_atom": -12.9}, {"order": "spins opposed in none of the Ir–Ir pairs at 5.67 Å and all at 7.15 Å", "energy_meV_per_magnetic_atom": -0.3}, {"order": "parallel spins", "energy_meV_per_magnetic_atom": 0}]}, "structure": {"cell": {"a": 5.67, "c": 38.152}, "sites": [["K", "12c", 0, 0, 0.0869], ["Nd", "12c", 0, 0, 0.191], ["Ir", "6b", 0, 0, 0], ["O", "6a", 0, 0, 0.25], ["O", "36f", 0.0135, 0.4306, 0.1939]], "relaxed_in": "r²SCAN", "starting_structure": "a calculated one from the Materials Project"}, "ground_state": {"method": "r²SCAN", "program": "our DFT code", "energy_above_hull_meV_per_atom": 0}, "notes_on_the_results": {"notes": ["By their coarse meshes of k-points, the list's energies can be several meV off.", "Spins are opposed in 2/3 of the Ir–Ir pairs at 5.67 Å and in 1/3 at 7.15 Å. The spins form alternating (012) layers, 4.8 Å apart.", "This is the lowest state found from seven collinear starts. The list's distances and energies, per Ir, are from rougher runs with fewer k-points, on the structure relaxed from parallel spins. With the full k-points, and relaxed only where that promised a gain, this state lies 13.7 meV per Ir below parallel spins. Relaxing this order promised next to no gain, so its structure is the one to which the parallel start relaxed. The list leaves out further states, from −0.2 up.", "The ground state's band edges weren't searched for again with spin–orbit coupling, so its gap with that may be too wide.", "Without a U, the gap in r²SCAN of a compound with moments on an open d shell can be several times too narrow."]}}